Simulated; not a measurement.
{"formula": "YCoRuP2", "space_group": "I-4m2", "property": "plasma frequency and Fermi velocity", "method": {"name": "r²SCAN", "program": "The DFT code and BoltzTraP2 26.3.1", "known_error": "In our tests on 28 metals, its plasma frequencies missed the measured ones by 13% in the median and were mostly too high, most of all in the magnets Fe and FeSn, at 1.7 and 2.6 times the measured."}, "notes": ["BoltzTraP2 interpolated the bands from 264 irreducible k-points. The sums over the Fermi surface are at 300 K, without spin–orbit coupling. The plasma frequency is Drude's, unscreened. All electrons are taken to have one mean free path λ, which isn't calculated. Correlations that make electrons heavier are left out.", "The remaining notes are on the crystal's structure and ground state.", "r²SCAN puts the magnetic metals Cr, Fe and Co too low in energy beside many of their compounds, so one that has been made can seem unstable, most of all where that element is among its competing phases."], "values": {"plasma_frequency_eV": 3.95, "rms_fermi_velocity_1e5_m_per_s": 4.59, "resistivity_times_mean_free_path_1e-16_ohm_m2": 15.4, "lowest_plasma_frequency_eV": 3.43, "highest_plasma_frequency_eV": 4.82, "resistivity_times_mean_free_path_along_best_axis_1e-16_ohm_m2": 11.6, "resistivity_times_mean_free_path_along_worst_axis_1e-16_ohm_m2": 18.4}, "structure": {"cell": {"a": 3.87, "c": 9.698}, "sites": [["Y", "2a", 0, 0, 0], ["Co", "2c", 0, 0.5, 0.25], ["Ru", "2d", 0, 0.5, 0.75], ["P", "4e", 0, 0, 0.3776]], "relaxed_in": "r²SCAN", "starting_structure": "a calculated one from the Alexandria database"}, "ground_state": {"method": "r²SCAN", "program": "dft", "energy_above_hull_meV_per_atom": 62, "magnetic_order": "none"}, "notes_on_the_results": {"notes": ["The plasma frequency is 3.43 eV in the ab plane and 4.82 along c, with a root mean square of 3.95. On their own k-mesh, these sums have 0.41 states per eV and atom at the Fermi level.", "The resistivity times λ is 18.4 × 10⁻¹⁶ Ω m² in the ab plane and 11.6 along c, with a harmonic mean of 15.4."]}, "run_times": {"this_property": ["r²SCAN single point with band energies, 3 runs (5 atoms, 576 k-points): from 14 s (bands at 100 k-points) to 20 s (bands at 320 k-points) on 4 vCPUs (AMD EPYC), summing to 54 s.", "BoltzTraP2, band interpolation and Boltzmann transport, 2 runs (5 atoms, 4 bands): 6 s (100 irreducible k-points) and 7 s (264 irreducible k-points) on 4 vCPUs (AMD EPYC).", "Together these used 4.5 vCPU-minutes."]}}